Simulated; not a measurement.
{"formula": "Cu2Al3", "space_group": "P-3m1", "property": "surface energy and work function", "of": {"face": "(1 1 -2 0)", "termination": "Cu2Al3, with Cu2Al3 at 2.05 Å beneath it as cut"}, "method": {"name": "r²SCAN on a slab", "program": "dft", "known_error": "In our r²SCAN tests, work functions were 0.2 eV too low on average and up to 0.7 (37 faces of 16 crystals), and five elements' mean surface energies within 21% of measurement; compounds' are untested."}, "notes": ["The surface stress is rough: in our test on one face of a metal, it went from 0.8 to 1.9 N/m with the mesh and the thickness.", "The cut breaks 22.6 Cu–Al (2.50 to 2.55 Å), 16.9 Al–Al (2.80 to 2.94 Å) and 5.6 Cu–Cu (2.86 Å) bonds per nm², for the two new faces together.", "The slab is bare and stoichiometric. A learned potential (PET-OMat) chose its cut and starting positions, from which r²SCAN relaxed it. A reconstruction may have been missed, and no other thickness was tried."], "values": {"surface_energy_J_per_m2": 1.08, "work_function_eV": 4.56, "tensile_surface_stress_averaged_over_directions_N_per_m": 3.4, "outer_atoms_move_out_from_slab_middle_A": {"Cu": 0.02, "Al": {"least": 0.07, "greatest": 0.18}}}, "structure": {"cell": {"a": 4.102, "c": 4.988}, "sites": [["Cu", "2d", "1/3", "2/3", 0.1598], ["Al", "1a", 0, 0, 0], ["Al", "2d", "1/3", "2/3", 0.6499]], "relaxed_in": "r²SCAN", "starting_structure": "a calculated one from the Materials Project", "slab": {"atoms": 30, "thickness_A": 12.3, "surface_cell": {"a": 4.99, "b": 7.1, "gamma": 90.0}}}, "ground_state": {"method": "r²SCAN", "program": "dft", "energy_above_hull_meV_per_atom": 30, "magnetic_order": "none"}, "run_times": {"this_property": ["The learned potential PET-OMat, first guess at the structure, which DFT may not use (5 atoms): 8 s on 4 vCPUs (Intel Xeon).", "The learned potential PET-OMat, screening and relaxations of candidate slabs, 3 runs (at most 112 atoms): from 32 s (1 face) to 3.0 min (13 faces) on 16 vCPUs (AMD EPYC), summing to 4.2 min.", "r²SCAN relaxation in a fixed cell, 4 runs (cell with vacuum): from 18 s (15 atoms, 81 k-points, 4 steps) to 4.2 min (30 atoms, 48 k-points, 4 steps) on 16 vCPUs, summing to 6.9 min.", "r²SCAN single point, 4 runs: from 28 s (30 atoms, 88 k-points, cell with vacuum) to 50 s (10 atoms, 1,463 k-points) on 16 vCPUs, summing to 2.4 min.", "r²SCAN single point, 4 runs: from 7 s (5 atoms, 2,548 k-points) to 39 s (5 atoms, 2,926 k-points) on 4 vCPUs (AMD EPYC), summing to 79 s.", "Together these used 3.7 vCPU-hours.", "These runs were for 4 cuts of its faces together."]}}